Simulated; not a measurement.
{"formula": "GaV4Se8", "space_group": "F-43m", "property": "the band gap in LAK, TASK, mTASK or HLE17, semilocal stand-ins for a hybrid", "method": {"name": "a meta-GGA made for gaps, starting from the crystal as relaxed in r²SCAN", "program": "VASP 6.6.1", "settings": {"functional": "HLE17"}, "run_in": "HLE17", "in_general": "Each meta-GGA is self-consistent on the ground state's structure and magnetic order, without spin–orbit coupling. Against measured gaps, our mean signed errors for s–p semiconductors and for insulators over 4.5 eV were: TASK +0.1 and −0.5 eV, mTASK +0.4 and +0.5, LAK −0.2 and −2.4, HLE17 −0.3 and −1.7, and r²SCAN −0.6 and −2.5. All were low for oxides with empty d shells, and TASK averaged −0.7 in oxides and fluorides. VASP gives the levels, and our own scripts find the band edges. Any check in GPAW calls Libxc through a wrapper of our own for LAK and HLE17, and makes some of its PAW files afresh.", "caveats": ["The ground state's runs didn't search the filling of the open d or f shell, so a state of lower energy, perhaps with a gap, may have been missed.", "HLE17's authors scaled its exchange and correlation empirically, partly to match semiconductors' measured band gaps, and this crystal may have been among those used."]}, "structure": {"cell": {"a": 10.202}, "sites": [["Ga", "4a", 0, 0, 0], ["V", "16e", 0.396, 0.396, 0.396], ["Se", "16e", 0.1365, 0.1365, 0.1365], ["Se", "16e", 0.6307, 0.6307, 0.6307]], "relaxed_in": "r²SCAN", "starting_structure": "a measured one from the Crystallography Open Database"}, "values": {"band_gap_in_HLE17_in_eV": 0, "excess_of_the_least_direct_gap_over_the_band_gap_in_HLE17_in_eV": null}, "notes_on_the_results": {"notes": ["Band gap in HLE17, by VASP, on the structure and in the magnetic order that r²SCAN gave: none, as the valence and conduction bands overlap, by at least 0.03 eV. It is a half-metal, with a gap of 0.73 eV in the minority spin. It keeps the ground state's symmetry and order of moments, so a gapped state with the orbitals or the charges ordered otherwise would be missed.", "Band gap in r²SCAN itself, by our DFT code in the ground state: none, or under 0.05 eV, as the valence and conduction bands touch or nearly do.", "Moments within atomic spheres in HLE17: V 1.99 μB (r²SCAN has 1.28), Se 0.16 to 0.26 μB (r²SCAN has 0.10)."]}, "run_times": {"this_calculation": ["VASP, HLE17 ground state and band-edge search, including its r²SCAN start (13 atoms, 5×5×5 k-mesh, spin-polarised): 13 min on 16 vCPUs (Intel Xeon)."]}}